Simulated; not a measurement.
{"formula": "K2ReBr6", "space_group": "Fm-3m", "property": "magnetic ground state among collinear orders", "method": {"name": "r²SCAN+rVV10", "program": "dft", "known_error": "On insulators without a U in our tests, it told rightly whether a magnet has a net moment or is an antiferromagnet in 124 of 135, missed measured ordered moments by 0.4 μB on average, and gave an order to 9 of 22 that really have none. Its competing phases and elements may have used one too. Put on one zero, their energies agreed within 0.13 meV per atom in nine of ten, but about one magnetic run in fifty ended in another state."}, "notes": ["The moments are spins alone, and a site's is that within a sphere whose radius is about 0.4 of its atom's shortest bond. That holds only a third to three quarters of a 4d or 5d ion's spin.", "The values with spin–orbit coupling rest on a further run, with no atom moved and the spins started along c. All the others leave it out.", "Without a U, the gap in r²SCAN+rVV10 of a compound with moments on an open d shell can be several times too narrow.", "The magnetic orders were compared without spin–orbit coupling, which is strong on Re, and can change which is lowest."], "caution": "Some of these results are doubtful; see the notes after them.", "values": {"magnetic_order": "antiferromagnetic", "kind_of_order_is_decided_in_this_method": true, "net_moment_μB_per_formula_unit": 0.0, "site_moments_μB": {"Re": [1.96, -1.96], "Br": [0.03, -0.03]}, "with_spin_orbit": {"sizes_of_spin_moments_μB": {"Re": 1.91}}, "without_it_on_the_same_k_points": {"sizes_of_spin_moments_μB": {"Re": 1.96}}, "list_of_orders": [{"order": "the ground state's order (spins opposed in 2/3 of the Re–Re pairs at 7.29 Å)", "energy_meV_per_magnetic_atom": -22}, {"order": "spins opposed in half of the Re–Re pairs at 7.29 Å", "energy_meV_per_magnetic_atom": -16.5}, {"order": "parallel spins", "energy_meV_per_magnetic_atom": 0}, {"order": "no moments", "energy_meV_per_magnetic_atom": 1280}]}, "structure": {"cell": {"a": 10.303}, "sites": [["K", "8c", 0.25, 0.25, 0.25], ["Re", "4a", 0, 0, 0], ["Br", "24e", 0.2439, 0, 0]], "relaxed_in": "r²SCAN+rVV10", "starting_structure": "a measured one from the Crystallography Open Database"}, "ground_state": {"method": "r²SCAN+rVV10", "program": "dft", "energy_above_hull_meV_per_atom": 0}, "notes_on_the_results": {"notes": ["By their coarse meshes of k-points, the list's energies can be several meV off.", "Spins are opposed in 2/3 of the Re–Re pairs at 7.29 Å and in none at 10.30 Å. The spins form alternating (100) layers, 5.2 Å apart.", "This is the lowest state found from four collinear starts. The list's distances and energies, per Re, are from rougher runs with fewer k-points, on the structure relaxed from parallel spins. With the full k-points, and relaxed only where that promised a gain, this state lies 21 meV per Re below parallel spins. Relaxing this order promised next to no gain, so its structure is the one to which the parallel start relaxed. In the list, the state at +1280 is a metal."]}}